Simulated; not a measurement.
{"formula": "TiOs", "space_group": "Pm-3m", "property": "relaxed structure and ground state", "method": {"name": "PBEsol", "program": "dft", "in_general": "The crystal is relaxed with density functional theory in a plane-wave PAW code, using PBEsol, a GGA functional, with spin. DFT starts from a learned potential's guess (PET-MAD or PET-OMat) where that lies near the starting structure, and from the starting structure too where the guess goes far. A few collinear magnetic orders are tried wherever a moment survives, and the relaxation keeps the starting symmetry unless such an order lowers it. All this is at 0 K, for perfectly ordered crystals, without zero-point energy, spin–orbit coupling, a Hubbard U or long-range dispersion forces."}, "structure": {"cell": {"a": 3.062}, "sites": [["Ti", "1a", 0, 0, 0], ["Os", "1b", 0.5, 0.5, 0.5]], "relaxed_in": "PBEsol", "starting_structure": "a measured one from the Crystallography Open Database", "before_relaxation": {"space_group": "Pm-3m", "cell": {"a": 3.08}, "sites": [["Ti", "1a", 0, 0, 0], ["Os", "1b", 0.5, 0.5, 0.5]]}}, "values": {"volume_Å3_per_atom": 14.35, "density_g_per_cm3": 13.78, "formation_energy_eV_per_atom": -0.699, "band_gap_eV": 0.0, "magnetic_order": "none"}, "measured": ["Measured at an unlisted temperature: a = 3.080 Å (Russian Metallurgy, page 147, 1971; COD 1537945). The relaxed volume is 1.7% smaller."], "notes_on_the_results": {"notes": ["Relaxed TiOs: space group Pm-3m, 2 atoms in the primitive cell, 14.35 Å³ per atom, 13.78 g/cm³", "Neighbours: Ti has 8 Os at 2.65 Å and 6 Ti at 3.06 Å. Os has 8 Ti at 2.65 Å and 6 Os at 3.06 Å.", "Formation energy: −0.699 eV per atom, from ω-Ti (space group P6/mmm; PBEsol puts this form 14 meV per atom lower than hcp Ti) and hcp Os (space group P6_3/mmc).", "Magnetism: no moments. No lower state came from starting with parallel spins.", "Band gap (PBEsol): none, so it is a metal. Its electrons could fill whole bands, but these overlap the next by at least 1.51 eV. The density of states at the Fermi level, averaged over about 0.1 eV, is 0.19 per eV per atom."]}, "run_times": {"this_calculation": ["PBEsol single point, 4 runs (2 atoms): from 5 s (2,048 k-points, light settings) to 6 s (2,048 k-points, spin-polarised, light settings) on 4 vCPUs (Intel Xeon), summing to 22 s.", "PBEsol relaxation, 2 runs (2 atoms): 7 s (3,456 k-points, 5 steps) and 9 s (6,750 k-points, 4 steps) on 4 vCPUs (Intel Xeon).", "PBEsol single point with band energies (2 atoms, 1,458 k-points, bands at 248 k-points): 5 s on 4 vCPUs (Intel Xeon).", "Together these used 2.9 vCPU-minutes."]}}